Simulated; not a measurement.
{"material": "amorphous SiO₂/largely crystalline HfO₂ with an oxide layer of 50% Sn and 50% Ti, at 10.9×10¹⁴ cations/cm²", "family": "thinner and thicker dipole layers between amorphous silica and largely crystalline hafnia", "design": {"dopant": "Ti", "codopant": "Sn", "share": 50, "cations": 12}, "added_cations_1e14_per_cm2": {"Sn": 5.44, "Ti": 5.44}, "method": "Learned potentials made this structure. NEP89 quenched the two films, and PET-MAD relaxed them, and then, with every mass set to 25 u, melted the middle of the stack at 5000 K, held it at 3200 K for 4.5 ps, cooled it to 1400 K in 9 ps and then to 100 K, and relaxed it. r²SCAN at 500 eV (PAW, Γ point, dipole correction) then relaxed it for up to 12 steps, towards 0.12 eV/Å. Atoms tagged 0 stayed where the potentials put them, and those tagged 2 moved as one body. The undoped stacks' and crystalline oxides' values were calculated beforehand in the DFT code, with the same PAW files. A threshold shift is the vacuum step of a blank, which is the same stack with a layer of HfO₂, less this stack's. The blank's layer has as many cations as this one. What HSE06 adds to the blank is taken from a blank with eight. No cell was tested for whether bonds still join the silica to the hafnia.", "check_against_measurements": "At this dose the method failed its check. With La, Al and Y, mean shifts from the blank were 0.37 V off, where predicting no shift gives 0.29, though the three came out in the measured order. From the stack with no layer, which wasn't the check's zero, they were 0.20 V off. The measured values were interpolated or scaled from other doses, and the other elements and quantities are unchecked at this one. No measured shift was compared for Sn. Measured with Ti alone, in other stacks: about +0.25 V for 1 nm of its oxide (Maeng et al., Applied Physics Letters 96, 082905, 2010).", "limits": "There is no silicon channel, gate metal or fixed charge, and the layer was put at the interface by hand. The potentials have no explicit long-range electrostatics. PET-MAD's energies favour large dipoles more than r²SCAN's do, so it probably exaggerates differences between layers. The slab's free faces can set its gap. The melt's height is fixed by an assumed volume for each oxide, which the added thickness mostly repeats.", "note": "This is one small glass. Its step scatters from glass to glass by 0.6 to 1.2 V, depending on the layer, so only the mean of many is a prediction. A state's shares are as the DFT code divides it among the atoms, and another division would give other shares.", "zero_of_the_shifts": "The blank only adds HfO₂ to HfO₂, which should shift nothing, yet its vacuum step lies 0.41 ± 0.05 V from that of the stack with no layer, for an unknown cause. So the zero of these shifts is unsure by about that much, and those from the blank were mostly more negative than the measured ones. This layer's mean shift is negative from the blank and positive from the stack with no layer, so the calculation doesn't show which way it moves a threshold.", "threshold_shift_of_all_cells_V": {"mean": -0.137, "standard_error": 0.065, "cells": 120, "mean_from_the_stack_with_no_layer": 0.294}, "r2SCAN": {"vacuum_step_hafnia_less_silica_eV": -1.681, "slab_gap_eV": 2.875, "highest_filled_state_shares": {"Si": 0.0, "O": 0.95, "Hf": 0.04, "Ti": 0.0, "Sn": 0.0}, "lowest_empty_state_shares": {"Si": 0.01, "O": 0.22, "Hf": 0.01, "Ti": 0.69, "Sn": 0.07}, "threshold_shift_V": -0.162, "largest_force_left_eV_per_angstrom": 0.116, "dopants": {"Sn": {"effective_coordination_number": 5.08, "oxygen_bond_angstrom": 2.03, "share_of_its_oxygens_on_Si": 0.46, "share_of_its_oxygens_on_Hf": 0.29}, "Ti": {"effective_coordination_number": 4.28, "oxygen_bond_angstrom": 1.869, "share_of_its_oxygens_on_Si": 0.36, "share_of_its_oxygens_on_Hf": 0.36}}, "Si_O_Si_bridges": 38, "oxygens_on_one_Si": 20, "O_O_bonds": 0}, "structure_from_the_learned_potentials": {"cell_angstrom": [10.5, 10.5, 31.0], "elements": "Si O O O O Si O Si O O O O O O O O Si O O O O Si Si O Si Si Si Si O O O O O O O O O Si O O O Si Si O O O Si O Si Si Si Si O O Si O O O O O O O Si Si O O Si Si O Si O O Hf O O O Hf O O Hf O Hf Hf Hf O O O Hf Hf Hf O O O O O O O O O O O Hf O Hf Hf O O O Hf Hf O Hf O Hf O O O O O Hf Hf O O O O O Hf O O O O Hf Hf O Hf O O O O O O O Hf Hf O O O O O O O Ti O O Ti O Sn O O Sn O Sn Sn Ti O O O Ti O O Sn Ti O O Ti O O Sn O O", "tags": "111110011001101000000000011101110111111111001001100110110110101100000001212111111121211212121212122122221121111111212222212221112212211122221222111111111111111111111111111111111111", "positions_angstrom": [[2.682, 0.293, 11.415], [4.631, 6.0, 13.386], [9.594, 1.694, 11.963], [2.582, 9.684, 12.607], [4.077, 0.084, 10.641], [8.188, 0.898, 7.096], [1.486, 5.811, 5.448], [4.904, 4.667, 12.508], [9.233, 9.85, 13.167], [5.612, 6.841, 7.444], [10.018, 4.666, 8.707], [8.312, 3.332, 10.399], [6.948, 6.093, 15.052], [2.063, 1.444, 8.068], [8.623, 9.09, 10.747], [3.98, 1.221, 6.119], [5.26, 0.381, 6.69], [0.76, 6.857, 7.763], [5.217, 0.581, 8.29], [10.128, 4.132, 6.2], [8.543, 2.496, 7.423], [6.962, 6.324, 8.243], [1.515, 7.2, 6.357], [6.756, 0.891, 6.284], [4.861, 9.972, 9.398], [1.887, 9.617, 14.075], [9.779, 2.633, 10.656], [4.736, 2.517, 14.805], [9.312, 0.175, 6.122], [6.778, 3.401, 18.078], [9.006, 5.592, 11.361], [0.931, 0.412, 14.182], [3.102, 7.544, 6.57], [5.495, 8.724, 14.78], [3.062, 9.661, 15.214], [9.548, 6.216, 14.705], [6.237, 9.404, 10.004], [0.099, 6.08, 11.485], [1.532, 10.449, 10.309], [10.285, 1.69, 9.429], [6.825, 5.518, 9.654], [4.611, 10.086, 15.125], [1.259, 4.335, 6.161], [4.125, 8.691, 8.705], [1.07, 5.992, 10.144], [7.865, 5.227, 7.377], [2.407, 1.551, 6.437], [7.996, 7.683, 13.127], [8.18, 7.046, 14.62], [0.943, 5.465, 8.584], [9.067, 4.085, 7.456], [7.714, 9.161, 9.419], [9.087, 2.11, 14.926], [0.387, 9.993, 7.987], [9.05, 8.544, 12.208], [1.072, 5.561, 12.802], [1.448, 0.438, 5.741], [0.448, 3.686, 11.035], [8.583, 6.178, 18.123], [7.754, 7.709, 8.675], [10.372, 7.647, 11.901], [8.077, 10.421, 8.442], [7.664, 4.779, 10.851], [5.416, 4.287, 18.159], [0.643, 8.482, 5.804], [5.111, 9.277, 6.365], [0.287, 9.986, 6.363], [4.492, 8.036, 7.248], [2.027, 2.975, 5.704], [0.948, 0.635, 8.988], [1.867, 4.512, 7.664], [3.032, 6.808, 15.648], [8.5, 9.708, 24.014], [8.94, 8.027, 19.841], [4.619, 9.701, 25.5], [3.614, 2.587, 21.881], [10.319, 1.037, 21.464], [3.623, 0.885, 19.922], [1.23, 4.744, 16.002], [2.199, 6.272, 20.275], [5.696, 5.207, 19.469], [4.949, 7.929, 21.454], [0.665, 0.946, 25.111], [2.36, 9.658, 20.065], [7.385, 0.959, 23.731], [8.766, 6.277, 21.803], [8.137, 8.231, 15.844], [5.916, 0.954, 25.124], [7.503, 6.245, 20.159], [3.257, 6.192, 24.02], [6.065, 9.702, 21.741], [1.81, 9.694, 25.538], [6.097, 6.116, 21.716], [4.619, 6.196, 25.502], [2.661, 5.905, 18.196], [1.812, 6.191, 25.539], [2.584, 9.447, 18.035], [7.064, 6.208, 25.552], [1.814, 2.693, 25.538], [0.785, 6.166, 21.764], [4.669, 4.452, 23.536], [0.667, 7.945, 25.115], [4.665, 0.949, 23.539], [0.666, 4.444, 25.114], [2.51, 2.592, 19.89], [1.691, 3.383, 18.165], [4.622, 2.704, 25.493], [5.205, 7.636, 17.122], [7.684, 2.433, 19.888], [10.241, 8.007, 21.447], [0.827, 2.853, 21.18], [4.984, 0.981, 21.397], [3.071, 4.463, 20.401], [10.033, 4.503, 21.362], [9.912, 0.958, 23.527], [4.887, 5.024, 16.797], [9.916, 7.953, 23.531], [4.669, 7.944, 23.542], [9.869, 9.708, 25.485], [5.916, 4.454, 25.126], [8.502, 6.208, 24.02], [6.431, 0.814, 19.854], [7.387, 7.956, 23.734], [7.065, 2.705, 25.546], [7.062, 9.705, 25.544], [3.626, 7.853, 19.843], [4.819, 4.506, 21.439], [1.094, 7.986, 19.91], [2.138, 0.944, 23.723], [9.871, 6.202, 25.493], [6.056, 2.891, 21.132], [8.5, 2.708, 24.016], [3.255, 9.695, 24.021], [3.554, 9.629, 21.817], [7.501, 9.639, 20.278], [8.425, 4.355, 20.063], [9.914, 4.456, 23.531], [2.143, 7.943, 23.73], [7.387, 4.461, 23.736], [2.139, 4.444, 23.725], [8.814, 2.594, 21.819], [9.873, 2.704, 25.487], [5.918, 7.951, 25.129], [3.255, 2.696, 24.016], [3.543, 6.334, 21.913], [9.419, 4.013, 16.647], [3.626, 4.51, 11.494], [0.617, 1.657, 16.652], [4.144, 3.302, 18.433], [1.002, 8.316, 14.356], [10.228, 9.744, 17.607], [0.292, 3.037, 15.556], [5.379, 10.426, 16.559], [4.683, 0.958, 14.293], [6.419, 8.959, 16.684], [9.049, 0.767, 19.948], [1.996, 3.641, 12.265], [0.342, 5.21, 19.492], [7.521, 9.304, 18.082], [7.829, 2.795, 16.418], [8.79, 9.629, 21.903], [9.199, 8.088, 17.698], [5.038, 6.56, 15.212], [10.269, 5.325, 17.756], [3.481, 2.966, 15.758], [8.598, 1.745, 17.903], [2.534, 1.78, 11.944], [10.302, 0.896, 18.103], [0.854, 9.8, 21.597], [6.198, 2.765, 15.427], [3.176, 7.704, 17.546], [2.916, 4.166, 17.109], [1.094, 0.913, 19.551], [6.386, 7.943, 19.977], [9.84, 0.979, 13.564], [4.638, 3.377, 13.462], [6.447, 4.59, 11.939], [1.026, 6.435, 14.816], [0.313, 6.963, 17.031], [0.935, 3.043, 13.897]]}, "structure_after_r2SCAN": {"cell_angstrom": [10.5, 10.5, 31.0], "elements": "Si O O O O Si O Si O O O O O O O O Si O O O O Si Si O Si Si Si Si O O O O O O O O O Si O O O Si Si O O O Si O Si Si Si Si O O Si O O O O O O O Si Si O O Si Si O Si O O Hf O O O Hf O O Hf O Hf Hf Hf O O O Hf Hf Hf O O O O O O O O O O O Hf O Hf Hf O O O Hf Hf O Hf O Hf O O O O O Hf Hf O O O O O Hf O O O O Hf Hf O Hf O O O O O O O Hf Hf O O O O O O O Ti O O Ti O Sn O O Sn O Sn Sn Ti O O O Ti O O Sn Ti O O Ti O O Sn O O", "tags": "111110011001101000000000011101110111111111001001100110110110101100000001212111111121211212121212122122221121111111212222212221112212211122221222111111111111111111111111111111111111", "positions_angstrom": [[2.708, 0.247, 11.396], [4.665, 5.826, 13.341], [9.68, 1.603, 11.904], [2.663, 9.575, 12.523], [4.096, 0.112, 10.62], [8.188, 0.898, 7.096], [1.486, 5.811, 5.448], [5.028, 4.535, 12.436], [9.264, 9.732, 13.178], [5.612, 6.841, 7.444], [10.018, 4.666, 8.707], [8.375, 3.312, 10.395], [7.112, 5.892, 14.903], [2.063, 1.444, 8.068], [8.645, 9.061, 10.73], [3.98, 1.221, 6.119], [5.26, 0.381, 6.69], [0.76, 6.857, 7.763], [5.217, 0.581, 8.29], [10.128, 4.132, 6.2], [8.543, 2.496, 7.423], [6.962, 6.324, 8.243], [1.515, 7.2, 6.357], [6.756, 0.891, 6.284], [4.861, 9.972, 9.398], [2.018, 9.504, 14.008], [9.825, 2.593, 10.631], [4.95, 2.319, 14.664], [9.312, 0.175, 6.122], [7.054, 3.26, 17.943], [9.115, 5.564, 11.333], [1.056, 0.303, 14.099], [3.102, 7.544, 6.57], [5.65, 8.538, 14.654], [3.232, 9.535, 15.102], [9.719, 6.071, 14.592], [6.241, 9.4, 10.001], [0.197, 6.066, 11.468], [1.528, 10.454, 10.313], [10.273, 1.677, 9.374], [6.886, 5.518, 9.659], [4.789, 9.912, 14.983], [1.259, 4.335, 6.161], [4.125, 8.691, 8.705], [1.158, 5.951, 10.132], [7.865, 5.227, 7.377], [2.407, 1.551, 6.437], [8.087, 7.539, 13.035], [8.333, 6.867, 14.499], [0.943, 5.465, 8.584], [9.067, 4.085, 7.456], [7.716, 9.159, 9.412], [9.284, 1.979, 14.832], [0.387, 9.993, 7.987], [9.104, 8.471, 12.155], [1.209, 5.52, 12.733], [1.448, 0.438, 5.741], [0.524, 3.618, 10.976], [8.822, 6.034, 17.951], [7.754, 7.709, 8.675], [10.464, 7.634, 11.852], [8.077, 10.421, 8.442], [7.761, 4.773, 10.823], [5.678, 4.128, 18.005], [0.643, 8.482, 5.804], [5.111, 9.277, 6.365], [0.287, 9.986, 6.363], [4.492, 8.036, 7.248], [2.027, 2.975, 5.704], [0.948, 0.635, 8.988], [1.867, 4.512, 7.664], [3.217, 6.676, 15.538], [8.886, 9.504, 23.841], [9.275, 7.867, 19.647], [5.005, 9.497, 25.327], [3.971, 2.382, 21.711], [10.656, 0.833, 21.285], [3.956, 0.68, 19.756], [1.433, 4.615, 15.945], [2.54, 6.074, 20.127], [5.965, 5.05, 19.308], [5.291, 7.737, 21.278], [1.051, 0.742, 24.938], [2.683, 9.479, 19.915], [7.771, 0.755, 23.558], [9.117, 6.094, 21.618], [8.298, 8.046, 15.718], [6.302, 0.75, 24.951], [7.816, 6.043, 20.004], [3.643, 5.988, 23.847], [6.416, 9.51, 21.582], [2.196, 9.49, 25.365], [6.447, 5.91, 21.558], [5.005, 5.991, 25.328], [2.948, 5.708, 18.06], [2.198, 5.987, 25.366], [2.833, 9.283, 17.883], [7.45, 6.003, 25.379], [2.2, 2.488, 25.364], [1.128, 5.95, 21.596], [5.055, 4.247, 23.363], [1.053, 7.74, 24.942], [5.051, 0.745, 23.366], [1.052, 4.24, 24.941], [2.838, 2.388, 19.721], [1.992, 3.171, 18.032], [5.008, 2.499, 25.32], [5.418, 7.468, 17.01], [8.015, 2.248, 19.724], [10.576, 7.805, 21.266], [1.156, 2.663, 21.004], [5.325, 0.786, 21.225], [3.373, 4.256, 20.266], [10.37, 4.304, 21.19], [10.298, 0.754, 23.354], [5.128, 4.843, 16.644], [10.302, 7.748, 23.358], [5.055, 7.739, 23.369], [10.255, 9.503, 25.312], [6.302, 4.25, 24.953], [8.888, 6.003, 23.847], [6.77, 0.632, 19.707], [7.773, 7.751, 23.561], [7.451, 2.501, 25.373], [7.448, 9.501, 25.37], [3.952, 7.673, 19.667], [5.15, 4.308, 21.267], [1.43, 7.78, 19.754], [2.524, 0.74, 23.55], [10.257, 5.998, 25.32], [6.39, 2.712, 20.954], [8.886, 2.504, 23.842], [3.641, 9.491, 23.848], [3.909, 9.427, 21.649], [7.833, 9.456, 20.125], [8.754, 4.167, 19.886], [10.3, 4.252, 23.357], [2.529, 7.738, 23.557], [7.773, 4.257, 23.562], [2.525, 4.239, 23.552], [9.156, 2.392, 21.64], [10.259, 2.5, 25.314], [6.304, 7.747, 24.956], [3.641, 2.491, 23.843], [3.903, 6.142, 21.736], [9.625, 3.877, 16.52], [3.754, 4.38, 11.418], [0.866, 1.516, 16.528], [4.437, 3.116, 18.289], [1.139, 8.207, 14.311], [10.467, 9.585, 17.361], [0.505, 2.91, 15.461], [5.568, 10.258, 16.412], [4.886, 0.77, 14.132], [6.614, 8.807, 16.577], [9.382, 0.566, 19.768], [2.09, 3.591, 12.154], [0.626, 5.033, 19.314], [7.771, 9.164, 17.927], [8.049, 2.633, 16.295], [9.153, 9.441, 21.729], [9.429, 7.944, 17.515], [5.225, 6.42, 15.102], [10.495, 5.179, 17.615], [3.695, 2.786, 15.61], [8.871, 1.584, 17.757], [2.59, 1.711, 11.983], [10.583, 0.71, 17.955], [1.202, 9.604, 21.43], [6.401, 2.507, 15.342], [3.39, 7.528, 17.423], [3.174, 3.978, 16.974], [1.408, 0.711, 19.385], [6.726, 7.75, 19.823], [9.954, 0.838, 13.477], [4.89, 3.199, 13.338], [6.575, 4.572, 11.922], [1.193, 6.326, 14.759], [0.558, 6.834, 16.885], [1.112, 3.01, 13.817]]}, "run_times": ["melt and quench of 2 cells with the learned potential PET-MAD, 64 runs (180 atoms): 2,502 to 6,397 s each on 4 vCPUs (AMD EPYC, Intel Xeon).", "r²SCAN relaxation, 127 runs (180 atoms): 124 to 801 s each on 16 vCPUs (AMD EPYC, Intel Xeon).", "HSE06 single point, 4 runs (180 atoms): 538 to 1,555 s each on 16 vCPUs (AMD EPYC, Intel Xeon)."]}